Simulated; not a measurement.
{"formula": "Sc6Co2Zn", "space_group": "Immm", "property": "Bader charges", "method": {"name": "r²SCAN, with Bader's analysis of the density", "program": "our DFT code", "known_error": "In our tests on over 100 crystals, our DFT code's and VASP's mean charges of an element differed by 0.01 e in the median, and by about 0.3 e at most, in perchlorates, where our DFT code's match a calculation with all the electrons."}, "notes": ["Sites are numbered by element in the order of the structure's list, and are given only where an element's atoms differ by 0.05 e or more.", "A Bader charge is not an oxidation state: in a salt it's usually smaller, and in an alloy it also counts how the atoms share the space.", "Our own script averages the atoms' charges, and gives any maximum of the density on a bond between two like atoms of a non-metal or metalloid to those atoms.", "Electrons between the atoms, as in an electride, count as an atom's unless the density has a maximum there.", "The remaining notes are on the crystal's structure and ground state.", "r²SCAN puts the magnetic metals Cr, Fe and Co too low in energy beside many of their compounds, so one that has been made can seem unstable, most of all where that element is among its competing phases."], "caution": "The crystal's structure or ground state is in some doubt; see the notes after the results.", "values": {"mean_charges_e": {"Sc": 1.16, "Co": -2.33, "Zn": -2.27}, "charges_of_unlike_sites_e": {"Sc1": 1.0, "Sc2": 1.22, "Sc3": 1.25, "Co1": -2.38, "Co2": -2.29, "Zn1": -2.52, "Zn2": -2.01}, "mean_basin_volumes_Å3": {"Sc": 14.7, "Co": 26.4, "Zn": 33.0}}, "structure": {"cell": {"a": 8.613, "b": 8.81, "c": 9.173}, "sites": [["Sc", "8l", 0, 0.3007, 0.2397], ["Sc", "8m", 0.1934, 0, 0.1742], ["Sc", "8n", 0.2799, 0.3171, 0], ["Co", "4g", 0, 0.1583, 0], ["Co", "4i", 0, 0, 0.3799], ["Zn", "2b", 0, 0.5, 0.5], ["Zn", "2d", 0.5, 0, 0.5]], "relaxed_in": "r²SCAN", "starting_structure": "a calculated one from the Alexandria database"}, "ground_state": {"method": "r²SCAN", "program": "our DFT code", "energy_above_hull_meV_per_atom": 39, "magnetic_order": "antiferromagnetic", "kind_of_order_is_decided_in_this_method": false}, "notes_on_the_results": {"notes": ["The remaining notes are on the crystal's structure and ground state.", "The magnetic order is undecided, since the lowest states are too close to rank with confidence. DFT often gives a metal weak moments that the real one lacks, so this one's may not be real."]}, "run_times": {"this_property": ["Our DFT code, r²SCAN single point with Bader charges (36 atoms, 128 k-points, spin-polarised): 5.6 min on 16 vCPUs (AMD EPYC)."]}}